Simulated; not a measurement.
{"formula": "NbS2Cl2", "space_group": "C2/m", "property": "the gap and the moments in HISS, a hybrid with two range separations", "method": {"name": "a middle-range hybrid, starting from the crystal as relaxed in r²SCAN+rVV10", "program": "dft", "run_in": "HISS", "in_general": "HISS has exact exchange only at middle range (Lucero et al., 2012). Spin–orbit coupling and zero-point motion are left out. Allowing for those, in our tests it usually beat HSE06 in main-group semiconductors above 1.5 eV (tetrahedral ones mostly within 0.3), copper and silver halides, and wide-gap ionic crystals, though there it stays too narrow. Narrower gaps were too wide, and transition-metal oxides' by up to 3 eV. The DFT code gives the levels and the moments, and our own scripts find the band edges among them.", "caveats": ["The authors of HISS fitted its three parameters partly to the band gaps of a small set of solids, and this crystal may have been among them."]}, "notes": ["The DFT code calculated the crystal as relaxed in r²SCAN+rVV10, with no atom moved, in HISS, which has exact exchange only at middle range, on PBE: at most 36%, where two electrons are 0.8 Å apart, and none where they meet or are far apart."], "structure": {"cell": {"a": 6.258, "b": 11.107, "c": 6.666, "beta": 110.84}, "sites": [["Nb", "4g", 0, 0.129, 0], ["S", "4i", 0.1513, 0, 0.326], ["S", "4i", 0.3448, 0, 0.1413], ["Cl", "8j", 0.2235, 0.2075, 0.769]], "relaxed_in": "r²SCAN+rVV10", "starting_structure": "a measured one from the Crystallography Open Database"}, "values": {"band_gap_by_HISS_in_eV": 2.83, "excess_of_the_least_direct_gap_over_the_band_gap_by_HISS_in_eV": 0}, "notes_on_the_results": {"notes": ["Band gap (HISS): 2.83 eV, direct, at the zone-boundary point k = (0, 1, 0.5). r²SCAN+rVV10's own gap is 1.64 eV, and direct. Here k is in the reciprocal axes of the conventional cell."]}, "run_times": {"this_calculation": ["HISS single point with band energies (10 atoms, 45 k-points, bands at 5 k-points): 48 s on 16 vCPUs (AMD EPYC)."]}}